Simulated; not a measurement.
{"formula": "La2Ni6GaSi", "space_group": "C2/m", "property": "orbital make-up of the electronic states", "method": {"name": "r²SCAN, with Löwdin's projections of the states", "program": "our DFT code", "known_error": "In our tests on 61 crystals, our DFT code and VASP agreed within 0.05 eV on a centre and 1 point on a share nine times in ten, but another choice of orbitals often changes a share by 10 to 60% of itself, and typically moves a centre by 0.1 eV, or by 0.3 for an early metal's d and 0.7 for a metal's p."}, "notes": ["Our DFT code projects the states on free atoms' orbitals, made orthogonal by Löwdin's method, and our own script averages over energy, so counts and shares are approximate.", "A shell's centre is the mean energy of the middle 80% of its filled states, over all its element's atoms, and its marks are the means around their 10% and 90% points. Its count includes its share of the bonds, so a formally empty shell has one too.", "Energies are from the Fermi level, and states are counted down to −12 eV, or −17 for La 5d, Ga 4s, Ga 4p and Si 3p. A shell may have gaps between its marks, so its centre is a mean and needn't be a level. Weight in a distant band can pull a mark far out, and the centre too.", "Densities of states are of both spins, and are converged to about 5%, except beside narrow peaks and in dips. Those at the Fermi level are averaged over about 0.1 eV, so beside a steep edge they take in its tail.", "The rest of the states lies in shells that aren't named, such as most elements' outer s, or in no orbital, as between the atoms. Most metals' empty p shells aren't projected on, so their neighbours' counts and shares take in part of that weight.", "The d shell of La is wide enough to take in part of the neighbours' states, so its weight in the filled states and at the Fermi level can be too high.", "The f shell of La is empty in the free atom, so its count is mixed in from other states, and its weight in the filled states and at the Fermi level depends much on the projection."], "values": {"filled_shells": {"La 5d": {"electrons_per_atom": 2.2, "centre_eV": -2.67, "lower_mark_eV": -6.1, "upper_mark_eV": -0.7}, "La 4f": {"electrons_per_atom": 0.2, "centre_eV": -1.83, "lower_mark_eV": -3.9, "upper_mark_eV": -0.5}, "Ni 3d": {"electrons_per_atom": 8.9, "centre_eV": -2.03, "lower_mark_eV": -3.5, "upper_mark_eV": -0.9}, "Ga 4s": {"electrons_per_atom": 1.3, "centre_eV": -7.17, "lower_mark_eV": -8.0, "upper_mark_eV": -3.4}, "Ga 4p": {"electrons_per_atom": 2.5, "centre_eV": -2.93, "lower_mark_eV": -5.4, "upper_mark_eV": -0.7}, "Si 3p": {"electrons_per_atom": 3.1, "centre_eV": -3.71, "lower_mark_eV": -5.9, "upper_mark_eV": -1.0}}, "states_at_the_fermi_level_per_eV_per_atom": 0.66, "mean_states_per_eV_per_atom_in_ranges_from_the_fermi_level": {"−1.5 to 0 eV": 1.46, "−0.3 to 0 eV": 0.57, "0 to 0.3 eV": 0.82, "0 to 1.5 eV": 0.66}, "shares_at_the_fermi_level_percent": {"Ni 3d": 50, "La 5d": 19, "Si 3p": 8, "Ga 4p": 7, "La 4f": 2, "Ga 4s": 1, "the rest": 13}, "states_at_the_fermi_level_per_eV_per_atom_of_its_element": {"La 5d": 0.64, "La 4f": 0.058, "Ni 3d": 0.55, "Ga 4s": 0.041, "Ga 4p": 0.49, "Si 3p": 0.54}}, "structure": {"cell": {"a": 11.266, "b": 4.991, "c": 7.838, "beta": 131.35}, "sites": [["La", "4i", 0.2472, 0, 0.7963], ["Ni", "4i", 0.2506, 0, 0.4055], ["Ni", "8j", 0.026, 0.25, 0.2828], ["Ga", "2a", 0, 0, 0], ["Si", "2d", 0, 0.5, 0.5]], "relaxed_in": "r²SCAN", "starting_structure": "a calculated one from the Alexandria database"}, "ground_state": {"method": "r²SCAN", "program": "our DFT code", "energy_above_hull_meV_per_atom": 67, "magnetic_order": "none"}, "notes_on_the_results": {"notes": ["Within 1.5 eV of the Fermi level the density of states, per eV and atom and averaged over about 0.1 eV, is highest (3.30) at −1.40 eV. It stays above half of that from −2.33 to −0.98 eV, which reaches beyond those 1.5 eV. Within 1.5 eV of the Fermi level it is lowest (0.46) at −0.45 eV."]}, "run_times": {"this_property": ["Our DFT code, r²SCAN single point with density of states (10 atoms, 8×8×8 k-mesh, 15×15×15 k-mesh for the density of states): 77 s on 16 vCPUs (AMD EPYC)."]}}